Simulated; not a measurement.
{"material": "amorphous SiO₂/largely crystalline HfO₂ with an oxide layer of Ga, at 10.9×10¹⁴ cations/cm²", "family": "thinner and thicker dipole layers between amorphous silica and largely crystalline hafnia", "design": {"dopant": "Ga", "codopant": null, "share": 50, "cations": 12}, "added_cations_1e14_per_cm2": {"Ga": 10.88}, "method": "Learned potentials made this structure. NEP89 quenched the two films, and PET-MAD relaxed them, and then, with every mass set to 25 u, melted the middle of the stack at 5000 K, held it at 3200 K for 4.5 ps, cooled it to 1400 K in 9 ps and then to 100 K, and relaxed it. r²SCAN at 500 eV (PAW, Γ point, dipole correction) then relaxed it for up to 12 steps, towards 0.12 eV/Å. Atoms tagged 0 stayed where the potentials put them, and those tagged 2 moved as one body. The undoped stacks' and crystalline oxides' values were calculated beforehand in the DFT code, with the same PAW files. A threshold shift is the vacuum step of a blank, which is the same stack with a layer of HfO₂, less this stack's. The blank's layer has as many cations as this one. What HSE06 adds to the blank is taken from a blank with eight. No cell was tested for whether bonds still join the silica to the hafnia.", "check_against_measurements": "At this dose the method failed its check. With La, Al and Y, mean shifts from the blank were 0.37 V off, where predicting no shift gives 0.29, though the three came out in the measured order. From the stack with no layer, which wasn't the check's zero, they were 0.20 V off. The measured values were interpolated or scaled from other doses, and the other elements and quantities are unchecked at this one. No measured shift was compared for Ga.", "limits": "There is no silicon channel, gate metal or fixed charge, and the layer was put at the interface by hand. The potentials have no explicit long-range electrostatics. PET-MAD's energies favour large dipoles more than r²SCAN's do, so it probably exaggerates differences between layers. The slab's free faces can set its gap. The melt's height is fixed by an assumed volume for each oxide, which the added thickness mostly repeats.", "note": "This is one small glass. Its step scatters from glass to glass by 0.6 to 1.2 V, depending on the layer, so only the mean of many is a prediction. A state's shares are as the DFT code divides it among the atoms, and another division would give other shares.", "zero_of_the_shifts": "The blank only adds HfO₂ to HfO₂, which should shift nothing, yet its vacuum step lies 0.41 ± 0.05 V from that of the stack with no layer, for an unknown cause. So the zero of these shifts is unsure by about that much, and those from the blank were mostly more negative than the measured ones.", "threshold_shift_of_all_cells_V": {"mean": 0.132, "standard_error": 0.076, "cells": 128, "mean_from_the_stack_with_no_layer": 0.542}, "r2SCAN": {"vacuum_step_hafnia_less_silica_eV": -3.079, "slab_gap_eV": 3.608, "highest_filled_state_shares": {"O": 0.95, "Si": 0.02, "Hf": 0.0, "Ga": 0.02}, "lowest_empty_state_shares": {"O": 0.39, "Si": 0.0, "Hf": 0.6, "Ga": 0.0}, "threshold_shift_V": 0.756, "largest_force_left_eV_per_angstrom": 0.116, "dopants": {"Ga": {"effective_coordination_number": 4.13, "oxygen_bond_angstrom": 1.872, "share_of_its_oxygens_on_Si": 0.3, "share_of_its_oxygens_on_Hf": 0.52}}, "Si_O_Si_bridges": 42, "oxygens_on_one_Si": 12, "O_O_bonds": 0}, "structure_from_the_learned_potentials": {"cell_angstrom": [10.5, 10.5, 30.0], "elements": "O O O O O Si Si O Si Si Si Si O O O O O O Si O O O Si O Si Si O Si Si O O O O O O Si O O O O Si O O O O Si Si Si O O O Si Si Si O O O O O O O Si O O O Si O O Si Si O O Hf Hf O Hf Hf O Hf O O O O O Hf O O O O Hf O O Hf Hf Hf Hf Hf O Hf O O Hf Hf O O O O O O O O Hf O O Hf O Hf O O O O O Hf O O Hf O O O O O Hf O O O O Hf O Hf O O O Hf O Ga O O O O Ga O O O Ga O O Ga O Ga O Ga O Ga O O Ga O O Ga Ga Ga O O Ga", "tags": "111000101010110100111100010011000101110011101011010100111101110001110000212121122211121111122121111122212111222222222221211111122122211121121222111111111111111111111111111111", "positions_angstrom": [[7.302, 0.496, 9.828], [1.171, 8.286, 9.85], [0.494, 8.682, 12.456], [3.056, 2.138, 5.445], [9.836, 2.84, 7.738], [6.588, 8.017, 8.695], [10.481, 8.365, 10.96], [6.633, 6.939, 7.491], [2.722, 8.256, 9.46], [5.746, 5.693, 7.003], [5.445, 5.178, 13.244], [9.728, 3.36, 6.184], [9.519, 9.579, 10.502], [4.047, 9.69, 15.491], [7.892, 8.933, 8.54], [2.031, 4.889, 13.657], [4.562, 0.267, 6.613], [6.863, 2.815, 7.678], [6.587, 7.66, 11.914], [10.189, 4.257, 10.76], [8.265, 2.601, 10.862], [6.508, 7.507, 10.264], [1.737, 2.535, 6.279], [1.404, 1.349, 7.355], [3.181, 6.99, 6.858], [0.379, 5.617, 10.313], [0.522, 5.616, 8.687], [4.098, 9.515, 7.479], [10.191, 0.06, 16.049], [2.431, 1.159, 14.657], [2.936, 9.624, 8.631], [5.341, 8.984, 8.368], [10.031, 4.957, 6.309], [10.314, 2.195, 12.432], [1.696, 6.51, 6.457], [9.898, 2.698, 10.978], [3.598, 8.326, 10.784], [3.338, 9.951, 12.949], [3.284, 7.019, 8.493], [5.412, 4.876, 8.364], [3.709, 0.246, 14.318], [0.281, 1.837, 9.891], [6.614, 6.152, 12.617], [1.871, 3.975, 7.048], [4.202, 5.203, 12.182], [6.883, 3.196, 6.083], [6.138, 2.019, 13.408], [2.69, 5.742, 12.467], [3.531, 8.483, 6.356], [4.75, 5.611, 14.696], [0.426, 2.668, 5.323], [3.718, 8.495, 12.371], [5.512, 3.273, 8.478], [0.095, 1.511, 8.311], [9.906, 6.834, 10.824], [7.73, 8.737, 12.309], [1.826, 5.715, 11.083], [6.712, 3.026, 16.044], [6.562, 4.777, 5.954], [6.024, 1.399, 11.924], [7.591, 1.404, 13.831], [8.566, 10.122, 9.322], [9.449, 0.382, 8.213], [4.343, 6.039, 6.278], [8.344, 2.953, 5.476], [6.872, 1.817, 10.626], [5.73, 2.755, 9.953], [2.804, 7.302, 13.017], [0.892, 5.282, 7.149], [4.426, 1.811, 6.236], [4.299, 2.592, 7.659], [5.72, 2.302, 5.388], [7.428, 1.725, 24.247], [0.581, 2.695, 20.49], [2.175, 0.582, 24.666], [0.499, 7.838, 20.595], [3.927, 1.732, 24.246], [2.212, 6.76, 20.71], [9.163, 10.251, 19.157], [2.172, 5.835, 24.674], [0.424, 2.985, 22.668], [9.175, 8.275, 24.616], [5.647, 9.41, 21.057], [7.275, 3.352, 18.75], [3.921, 2.813, 20.577], [5.68, 0.581, 24.67], [9.208, 4.546, 17.287], [5.689, 6.882, 20.889], [2.157, 4.081, 20.964], [7.297, 2.7, 20.588], [5.517, 1.628, 20.033], [0.422, 5.51, 22.859], [3.922, 6.985, 24.244], [2.164, 0.029, 19.234], [9.175, 9.643, 23.137], [2.348, 5.329, 19.103], [7.452, 7.813, 20.585], [5.631, 4.139, 20.913], [9.197, 5.289, 19.202], [9.253, 6.726, 20.766], [9.172, 5.833, 24.677], [0.424, 1.728, 24.247], [5.676, 9.646, 23.141], [7.395, 6.136, 19.224], [5.674, 5.837, 24.673], [2.118, 9.318, 21.012], [5.98, 7.795, 16.922], [0.689, 9.004, 18.802], [7.427, 0.26, 22.849], [5.674, 3.023, 24.621], [9.176, 3.02, 24.629], [2.174, 9.649, 23.138], [2.172, 8.276, 24.61], [0.424, 8.236, 22.657], [7.425, 6.982, 24.246], [0.424, 0.263, 22.851], [9.174, 4.392, 23.154], [7.434, 2.983, 22.668], [5.671, 8.278, 24.616], [2.194, 6.098, 17.155], [3.926, 8.237, 22.658], [2.387, 1.522, 20.62], [5.749, 2.79, 17.655], [5.503, 4.875, 17.584], [3.951, 9.433, 19.117], [0.603, 7.559, 17.153], [8.342, 1.163, 20.229], [7.43, 8.232, 22.66], [3.924, 5.509, 22.861], [4.03, 6.444, 19.128], [3.928, 0.263, 22.854], [5.675, 4.397, 23.151], [2.177, 3.023, 24.621], [0.461, 6.388, 18.973], [9.178, 3.881, 20.793], [0.821, 6.765, 15.243], [0.423, 6.984, 24.243], [7.329, 9.241, 19.15], [3.958, 7.965, 20.568], [9.174, 0.576, 24.667], [9.329, 9.229, 20.94], [7.427, 5.509, 22.86], [2.172, 4.396, 23.15], [3.927, 2.985, 22.664], [9.329, 2.024, 13.889], [5.796, 0.565, 17.605], [0.736, 9.295, 15.963], [9.074, 10.313, 17.165], [6.073, 3.657, 13.379], [0.286, 8.066, 14.106], [2.905, 1.17, 17.79], [9.184, 7.394, 17.349], [7.37, 5.964, 15.558], [8.017, 4.295, 15.834], [0.602, 3.796, 18.836], [7.076, 9.373, 15.341], [2.073, 5.336, 15.396], [3.715, 3.688, 18.85], [8.096, 9.654, 13.854], [5.274, 8.278, 12.648], [5.599, 9.601, 16.394], [9.656, 0.264, 14.516], [5.608, 6.122, 16.232], [4.968, 1.309, 14.26], [9.467, 3.396, 15.09], [7.898, 7.749, 16.047], [0.291, 1.03, 19.399], [0.364, 1.492, 16.537], [0.011, 3.366, 16.779], [2.229, 1.836, 16.273], [5.636, 5.538, 19.416], [9.05, 8.146, 14.571], [1.76, 3.659, 16.227], [5.69, 10.296, 19.352]]}, "structure_after_r2SCAN": {"cell_angstrom": [10.5, 10.5, 30.0], "elements": "O O O O O Si Si O Si Si Si Si O O O O O O Si O O O Si O Si Si O Si Si O O O O O O Si O O O O Si O O O O Si Si Si O O O Si Si Si O O O O O O O Si O O O Si O O Si Si O O Hf Hf O Hf Hf O Hf O O O O O Hf O O O O Hf O O Hf Hf Hf Hf Hf O Hf O O Hf Hf O O O O O O O O Hf O O Hf O Hf O O O O O Hf O O Hf O O O O O Hf O O O O Hf O Hf O O O Hf O Ga O O O O Ga O O O Ga O O Ga O Ga O Ga O Ga O O Ga O O Ga Ga Ga O O Ga", "tags": "111000101010110100111100010011000101110011101011010100111101110001110000212121122211121111122121111122212111222222222221211111122122211121121222111111111111111111111111111111", "positions_angstrom": [[7.33, 0.478, 9.806], [1.204, 8.251, 9.87], [0.527, 8.592, 12.47], [3.056, 2.138, 5.445], [9.836, 2.84, 7.738], [6.588, 8.017, 8.695], [10.507, 8.314, 10.963], [6.633, 6.939, 7.491], [2.745, 8.251, 9.457], [5.746, 5.693, 7.003], [5.54, 4.956, 13.173], [9.728, 3.36, 6.184], [9.539, 9.532, 10.508], [4.127, 9.463, 15.513], [7.892, 8.933, 8.54], [2.15, 4.638, 13.602], [4.562, 0.267, 6.613], [6.863, 2.815, 7.678], [6.634, 7.47, 11.876], [10.153, 4.217, 10.757], [8.267, 2.532, 10.941], [6.517, 7.424, 10.233], [1.737, 2.535, 6.279], [1.404, 1.349, 7.355], [3.181, 6.99, 6.858], [0.399, 5.548, 10.305], [0.522, 5.616, 8.687], [4.098, 9.515, 7.479], [10.309, -0.2, 16.006], [2.581, 0.986, 14.668], [2.936, 9.624, 8.631], [5.341, 8.984, 8.368], [10.031, 4.957, 6.309], [10.392, 2.124, 12.408], [1.696, 6.51, 6.457], [9.905, 2.654, 10.984], [3.634, 8.266, 10.776], [3.424, 9.743, 12.986], [3.284, 7.019, 8.493], [5.412, 4.876, 8.364], [3.827, 0.031, 14.338], [0.287, 1.818, 9.887], [6.696, 5.936, 12.53], [1.871, 3.975, 7.048], [4.282, 5.004, 12.126], [6.883, 3.196, 6.083], [6.224, 1.795, 13.366], [2.766, 5.531, 12.414], [3.531, 8.483, 6.356], [4.868, 5.367, 14.642], [0.426, 2.668, 5.323], [3.772, 8.302, 12.362], [5.512, 3.273, 8.478], [0.095, 1.511, 8.311], [9.958, 6.777, 10.846], [7.762, 8.55, 12.292], [1.862, 5.557, 11.061], [6.954, 2.699, 15.959], [6.562, 4.777, 5.954], [6.0, 1.271, 11.868], [7.688, 1.133, 13.7], [8.593, 10.1, 9.322], [9.449, 0.382, 8.213], [4.343, 6.039, 6.278], [8.344, 2.953, 5.476], [6.873, 1.778, 10.611], [5.761, 2.76, 9.958], [2.85, 7.093, 12.982], [0.892, 5.282, 7.149], [4.426, 1.811, 6.236], [4.299, 2.592, 7.659], [5.72, 2.302, 5.388], [7.615, 1.248, 24.198], [0.774, 2.289, 20.453], [2.362, 0.104, 24.618], [0.669, 7.414, 20.53], [4.114, 1.255, 24.198], [2.385, 6.332, 20.605], [9.328, 9.82, 19.09], [2.359, 5.358, 24.626], [0.612, 2.508, 22.619], [9.362, 7.798, 24.567], [5.844, 8.963, 21.014], [7.49, 2.943, 18.704], [4.09, 2.43, 20.504], [5.867, 0.104, 24.621], [9.374, 4.298, 17.232], [5.858, 6.454, 20.83], [2.344, 3.667, 20.918], [7.461, 2.259, 20.537], [5.68, 1.2, 20.063], [0.609, 5.033, 22.811], [4.11, 6.508, 24.195], [2.327, -0.368, 19.209], [9.362, 9.166, 23.089], [2.513, 4.954, 18.97], [7.624, 7.385, 20.528], [5.807, 3.72, 20.858], [9.388, 4.846, 19.21], [9.437, 6.281, 20.744], [9.36, 5.356, 24.628], [0.611, 1.251, 24.198], [5.863, 9.169, 23.092], [7.585, 5.707, 19.194], [5.862, 5.36, 24.625], [2.299, 8.871, 20.972], [6.098, 7.49, 16.848], [0.851, 8.626, 18.76], [7.614, -0.217, 22.8], [5.861, 2.546, 24.572], [9.363, 2.543, 24.581], [2.361, 9.172, 23.089], [2.359, 7.799, 24.561], [0.611, 7.759, 22.608], [7.612, 6.505, 24.198], [0.611, -0.214, 22.803], [9.362, 3.915, 23.106], [7.621, 2.506, 22.619], [5.858, 7.8, 24.567], [2.359, 5.834, 17.08], [4.113, 7.76, 22.609], [2.585, 1.109, 20.584], [5.998, 2.425, 17.545], [5.702, 4.506, 17.504], [4.134, 9.055, 19.095], [0.692, 7.245, 17.088], [8.434, 0.695, 20.143], [7.617, 7.755, 22.611], [4.111, 5.032, 22.812], [4.218, 6.05, 19.046], [4.115, -0.214, 22.805], [5.862, 3.92, 23.103], [2.364, 2.546, 24.573], [0.594, 6.006, 18.886], [9.361, 3.42, 20.794], [0.872, 6.468, 15.176], [0.61, 6.507, 24.195], [7.486, 8.816, 19.093], [4.132, 7.544, 20.504], [9.361, 0.099, 24.619], [9.494, 8.784, 20.894], [7.614, 5.032, 22.811], [2.359, 3.919, 23.102], [4.114, 2.508, 22.616], [9.415, 1.772, 13.824], [5.941, 0.24, 17.596], [0.825, 9.013, 15.916], [9.194, 10.076, 17.131], [6.177, 3.439, 13.36], [0.367, 7.827, 14.06], [3.009, 0.807, 17.793], [9.283, 7.202, 17.317], [7.508, 5.698, 15.505], [8.182, 4.055, 15.778], [0.722, 3.409, 18.813], [7.186, 9.161, 15.337], [2.168, 5.064, 15.335], [3.873, 3.316, 18.776], [8.174, 9.441, 13.828], [5.314, 8.022, 12.656], [5.695, 9.295, 16.364], [9.754, 0.04, 14.491], [5.744, 5.809, 16.181], [5.12, 1.055, 14.282], [9.609, 3.124, 15.044], [8.001, 7.505, 15.997], [0.439, 0.603, 19.447], [0.506, 1.208, 16.53], [0.125, 3.064, 16.697], [2.369, 1.574, 16.312], [5.817, 5.129, 19.348], [9.128, 7.91, 14.518], [1.897, 3.406, 16.244], [5.878, 9.909, 19.326]]}, "run_times": ["melt and quench of 2 cells with the learned potential PET-MAD, 64 runs (174 atoms): 2,351 to 6,699 s each on 4 vCPUs (AMD EPYC, Intel Xeon).", "r²SCAN relaxation, 128 runs (174 atoms): 99 to 1,350 s each on 16 vCPUs (AMD EPYC, Intel Xeon).", "HSE06 single point, 4 runs (174 atoms): 418 to 975 s each on 16 vCPUs (AMD EPYC, Intel Xeon)."]}